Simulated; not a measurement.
{"property": "capture of carriers at a defect's level", "host": "β-Si₃N₄", "formula": "Si3N4", "space_group": "P6_3/m", "defect": "O on a site of N next to P on a site of Si", "symbol": "O_N–P_Si", "level": "(-1/-2)", "lies_on": "site 1 of N's 2 kinds (3 Si at a mean 1.73 Å in the crystal)", "series": ["Capture at the levels of O_N–P_Si in β-Si₃N₄", "Capture at the (-1/-2) level of O_N in β-Si₃N₄, alone and with a neighbouring defect", "Capture at the (-1/-2) level of P_Si in β-Si₃N₄, alone and with a neighbouring defect"], "method": "Every value is calculated by DFT, and not measured, in our plane-wave PAW DFT code. Each is under its method's name: the screened hybrid HSE06; DD-r²SCAN, which is r²SCAN with a share of 1/ε∞ = 0.248 of unscreened exact exchange; the middle-range hybrid HISS; or plain r²SCAN, whose gap is too narrow. The cell has 168 sites, on r²SCAN's lattice, with one mean-value k-point and smooth cutoffs centred on 510 eV (HSE06 and HISS) and 540 eV (DD-r²SCAN and r²SCAN). Each charge's start came from a search of many sites, shapes and spins in r²SCAN and HSE06, on an earlier build. HSE06 relaxed those starts. To find two states that a downhill path joins, one charge's structure is then given the other charge and relaxed. Each method relaxed both states at those spins, and followed each along the line through the minima, with closed shells kept unpolarised. Lower electronic states were searched for at both minima's structures, and not at the other points. The points take a looser SCF tolerance than the default, which moved a test's energy by under 0.2 meV. Where the carrier leaves its orbital on the defect, the difference of the two curves is extended as a straight line. Levels have Kumagai and Oba's correction (Phys. Rev. B 89, 195205), and count from that method's own band edges. The ions beyond the cell are added, as a second vibration that a point charge displaces, to the relaxation energies, Huang–Rhys factors, light, barriers and cross-sections. Cross-sections follow Alkauskas, Yan and Van de Walle (Phys. Rev. B 90, 075202), on each method's anharmonic curves. All take HSE06's electron–phonon coupling with the bands within 26 meV of the edge, uncorrected for the cell's charge, and a point charge's Sommerfeld factor at HSE06's harmonic mean mass. That analysis is by our own code. There is no spin–orbit coupling, dispersion term, vibrational entropy or narrowing of the gap by vibrations.", "lab_check": {"result": "This kind missed most of the marks that were set before it was compared with measurements. Only its levels passed. The figures are HSE06's, mostly for Si, Ge and GaN, and no gate oxide or silicon nitride was checked.", "levels": "Passed in HSE06 and DD-r²SCAN, and missed in the other two. 55 of 57 were found, and missed by 0.13 eV on average (10% of the gap), and by up to 0.67. DD-r²SCAN's missed by 0.13, HISS's by 0.18 and r²SCAN's by 0.28. Differences within a host missed by 0.14 eV, which is 90% of their mean size, though those over 0.2 eV had the right sign in 93% of pairs. The only three in oxides (Ga₂O₃ and ZnO) were all about 0.4 eV too shallow (34 to 71% of their depth). HSE06's gaps of GaN and AlN are 8% too narrow, and the other hybrids' 5 to 16% too wide. Oxides' gaps may be further off.", "relaxation_energies": "Missed. 20 were too large by 0.17 eV on average (53% of the measured mean), as an offset and not a factor, and the other hybrids' were larger still. In GaN about 0.07 eV of that comes from how the measured ones are defined. Changes within a host were good to 28%, and those over 0.1 eV had the right sign in 96% of pairs. Ten phonon energies were 37% too low, largely as they leave out the ions beyond the cell.", "light": "Missed. All 16 energies were too low, by 0.45 eV on average (17%; DD-r²SCAN's missed by 12% and HISS's by 11%) and by up to 1.3 in ZnO, though changes over 0.2 eV within a host all had the right sign. Ten widths in GaN were within 11% on average, but their order was unreliable.", "cross_sections": "Missed badly. 30 of 44 got a value. The 16 that release under three times their relaxation energy were off by a median factor of 10, and by up to 10⁵. The other 14 were off by a median factor of about 6,000, and by up to 10¹⁰ or more, nearly all too low, as were all 7 at attractive centres.", "barriers": "Missed. The cross-sections' own had a value for only 11, which missed by 0.02 eV on average, or as much as their size. Of the 16 classical barriers on the curves, 8 were under 0.1 eV, and the rest were 0.12 to 2.3 eV. So a high barrier or a small cross-section here doesn't show that the real capture is slow."}, "known_error": "A random sample, of 69 levels of 25 defects, was repeated in HSE06 in a cell about twice as large, at one k-point. In gaps over 2 eV the levels moved by 0.3% of the gap on average, the relaxation energies by 1.5% of their mean and the barriers by 5% of theirs. In narrower gaps those were 1.3%, 7% and 27%, the last mostly in a few cases. Cross-sections typically moved under twofold, but at worst by over 10⁵ (in Ge). By the later, fuller set of those repeats, about one in nine distances between the minima, and one in seven Huang–Rhys factors, moved by 10% or more. Searching 26 crossings in all coordinates changed their barriers by about 20% of their mean, and lowered 5 by over 0.1 eV. In a small cell, VASP's HSE06 repeated 172 sums of the two relaxation energies to 0.3% of their mean in the wider gaps, and to 0.5% in the narrower. In one more it ended in another electronic state, and was 55% higher. A barrier that rests on an extended curve is rough. Searching 61 defects again, with three times the random moves, found a lower state at 7 of their 183 stable charges (4%).", "definitions": "Q is the mass-weighted distance along the straight line from the higher charge's minimum (x = 0) to the lower's (x = 1). A charge's relaxation energy is its energy at the other's structure above its own minimum. Its phonon energy is from the cell's curvature along Q about that minimum, and its Huang–Rhys factor counts the phonons in its relaxation. A barrier on the curves is the least classical energy at which the two states meet, with the carrier at its band's edge. Tunnelling or a crossing off the line can make a real activation energy far lower, and a repulsive centre's field adds to it. Marcus's is (released − λ)²/4λ, for the mean relaxation energy λ, where the two are within twofold. A capture is inverted if it releases more than the final charge's relaxation energy. Light's energies are vertical ones, between the level and that band's edge. They're given where they lie in the gap and both charges keep the carrier on the defect, and don't show that it glows. A width is at half height, for a Gaussian. It takes one vibration along the line for all those in the cell, and so is narrower than they would give wherever soft and stiff ones both take part. A cross-section is for direct capture by many phonons alone, into one final structure, and is the coefficient over √(3kT/m), with the density-of-states mass. It leaves out capture through excited or hydrogen-like states, other vibrations, Auger capture and light, so a real one can be far larger. The carrier is taken to be in its band, though many oxides trap holes by themselves. A host's atom between the sites, with an empty site beside it, has sometimes just swung aside by about 1 Å, with its bonds whole. A small v is a vacancy.", "notes_with_values_in_HSE06_unless_they_name_another_method": ["Some of these results are doubtful; see the notes after them."], "band_gap_eV": {"HSE06": 5.77, "DD-r²SCAN": 6.95, "HISS": 6.62, "r²SCAN": 4.99}, "level_above_valence_band_eV": {"HSE06": 4.24, "DD-r²SCAN": 4.88, "HISS": 4.84, "r²SCAN": 3.64}, "distance_between_the_minima_u½Å": {"HSE06": 2.13, "DD-r²SCAN": 2.11, "HISS": 2.14, "r²SCAN": 2.09}, "longest_move_of_an_atom_Å": {"HSE06": 0.26, "DD-r²SCAN": 0.26, "HISS": 0.26, "r²SCAN": 0.25}, "part_of_each_relaxation_energy_from_ions_beyond_the_cell_eV": 0.21, "states": [{"charge": -1, "net_spin_μB": 1, "structure_in_HSE06": "One P lies between the sites, with 2 N at 1.74 to 1.76 Å. One O lies on a 3-fold site of N, with 2 Si at 1.63 Å. A 4-fold site of Si is empty, 1.67 Å from the P and 1.95 Å from the O. Those two atoms are 3.57 Å apart.", "relaxation_energy_eV": {"HSE06": 1.33, "DD-r²SCAN": 1.38, "HISS": 1.43, "r²SCAN": 1.28}, "phonon_energy_meV": {"HSE06": 45, "DD-r²SCAN": 46, "HISS": 47, "r²SCAN": 45}, "Huang_Rhys_factor": {"HSE06": 26.0, "DD-r²SCAN": 27.0, "HISS": 28.0, "r²SCAN": 26.0}}, {"charge": -2, "net_spin_μB": 0, "structure_in_HSE06": "One P lies between the sites, with 2 N at 1.78 to 1.79 Å and 1 Si at 2.22 Å. One O lies on a 3-fold site of N, with 2 Si at 1.63 Å. A 4-fold site of Si is empty, 1.80 Å from the P and 1.96 Å from the O. Those two atoms are 3.66 Å apart.", "relaxation_energy_eV": {"HSE06": 1.3, "DD-r²SCAN": 1.34, "HISS": 1.34, "r²SCAN": 1.27}, "phonon_energy_meV": {"HSE06": 53, "DD-r²SCAN": 55, "HISS": 55, "r²SCAN": 53}, "Huang_Rhys_factor": {"HSE06": 22.0, "DD-r²SCAN": 22.0, "HISS": 22.0, "r²SCAN": 22.0}}], "electron_capture": {"reaction": "O_N–P_Si(-1) + e⁻ → O_N–P_Si(-2)", "centre": "repulsive", "energy_released_eV": {"HSE06": 1.53, "DD-r²SCAN": 2.07, "HISS": 1.79, "r²SCAN": 1.35}, "barrier_on_the_curves_eV": {"HSE06": 0.01, "HISS": 0.05, "r²SCAN": 0.0}, "Marcus's_barrier_eV": {"HSE06": 0.01, "DD-r²SCAN": 0.09, "HISS": 0.03, "r²SCAN": 0.0}, "emitted_light_eV": {"HSE06": 0.23, "DD-r²SCAN": 0.73, "HISS": 0.44, "r²SCAN": 0.07}, "absorbed_light_that_frees_the_carrier_eV": {"HSE06": 2.86, "DD-r²SCAN": 3.45, "HISS": 3.22, "r²SCAN": 2.63}, "direct_multiphonon_cross_section_at_300_K_cm²": {"HSE06": 9e-18, "DD-r²SCAN": 7e-19, "HISS": 3.9e-18, "r²SCAN": 1.1e-17}, "its_range_among_the_hybrids_in_decades": 1.1, "in_HSE06": {"coupling_eV_per_u½Å": 0.028, "coupling_taken_at": "O_N–P_Si(-2)", "Sommerfeld_factor_at_300_K": 0.0019, "coefficient_at_300_K_cm³_per_s": 1.2e-10, "cross_section_cm²": {"150 K": 1.3e-18, "450 K": 2.1e-17}, "its_activation_energy_near_300_K_eV": 0.06}}, "hole_capture": {"reaction": "O_N–P_Si(-2) + h⁺ → O_N–P_Si(-1)", "centre": "attractive", "energy_released_eV": {"HSE06": 4.24, "DD-r²SCAN": 4.88, "HISS": 4.84, "r²SCAN": 3.64}, "barrier_rests_on_an_extended_curve_in": "DD-r²SCAN, HISS and r²SCAN", "barrier_on_the_curves_eV": {"HSE06": "not found, as too few points count", "DD-r²SCAN": "over 2.5", "HISS": "over 2.5"}, "Marcus's_barrier_eV": {"HSE06": 1.62, "DD-r²SCAN": 2.27, "HISS": 2.14, "r²SCAN": 1.1}, "emitted_light_eV": {"HSE06": 2.91, "DD-r²SCAN": 3.5, "HISS": 3.4, "r²SCAN": 2.36}, "its_width_at_0_K_eV": {"HSE06": 0.64, "DD-r²SCAN": 0.66, "HISS": 0.68, "r²SCAN": 0.63}, "absorbed_light_that_frees_the_carrier_eV": {"HSE06": 5.54, "DD-r²SCAN": 6.22, "HISS": 6.18, "r²SCAN": 4.91}, "doubts_on_the_cross_section": "An attractive centre often captures much faster through its hydrogen-like states.", "direct_multiphonon_cross_section_at_300_K_cm²": {"DD-r²SCAN": "under 1e-24", "HISS": "under 1e-24", "r²SCAN": 9.2e-22}, "in_HSE06": {"coupling_eV_per_u½Å": 0.083, "coupling_taken_at": "O_N–P_Si(-1)", "Sommerfeld_factor_at_300_K": 41.0}}, "agreement_between_methods": {"the_level_lies": {"in the gap's upper half": "HSE06, DD-r²SCAN, HISS and r²SCAN"}, "the_lower_barrier_on_the_curves_is": {"the electron's": "DD-r²SCAN, HISS and r²SCAN"}, "the_electron's_capture_is": {"inverted": "HSE06, DD-r²SCAN, HISS and r²SCAN"}, "the_hole's_capture_is": {"inverted": "HSE06, DD-r²SCAN, HISS and r²SCAN"}, "range_of_λ_among_the_hybrids_as_percent_of_its_mean": 5}, "atoms_in_HSE06": {"orbital_that_takes_the_carrier": "By Löwdin's projections at x = 0.5 and one k-point, which can make like atoms differ, it has 59% on P1 (mostly p), 7% on N3 (mostly p) and 7% on Si3 (mostly p), and 2% on the half of the atoms that is furthest from the defect.", "bonds_and_near_distances_that_change_most_Å_from_-1_to_-2": ["Si3–P1 2.583 → 2.223", "Si3–N6 1.722 → 1.814", "N1–P1 1.736 → 1.791", "Si4–N1 1.731 → 1.686", "N4–Si3 1.742 → 1.776", "Si3–N5 1.739 → 1.771"], "columns": "atom | place at x = 0, in Å from the defect's middle | move to x = 1, in Å | moments at x = 0 and 1, in μB | Bader charges likewise", "nearest_atoms": ["P1 | 1.47 0.92 -0.22 | -0.02 0.14 -0.21 | 0.50 0.00 | 1.34 0.65", "O1 | -1.63 -0.84 0.11 | -0.01 -0.01 0.00 | 0.00 0.00 | -1.68 -1.68", "Si1 | -2.83 0.27 0.11 | 0.01 0.00 0.00 | 0.00 0.00 | 3.23 3.23", "Si2 | -1.65 -2.47 0.12 | 0.00 0.00 0.00 | 0.00 0.00 | 3.23 3.23", "N1 | -0.05 1.71 0.07 | -0.07 -0.02 0.08 | 0.05 0.00 | -2.33 -2.25", "N2 | 1.14 -0.40 -1.34 | -0.02 -0.02 -0.04 | 0.06 0.00 | -2.27 -2.27", "N3 | 1.06 -0.62 1.65 | -0.04 -0.11 0.06 | 0.09 0.00 | -2.23 -2.29", "Si3 | -0.06 2.65 -1.37 | 0.13 -0.12 0.02 | 0.06 0.00 | 3.18 3.13", "Si4 | -0.06 2.59 1.56 | 0.00 -0.01 0.02 | 0.02 0.00 | 3.18 3.18", "N4 | 1.31 3.73 -1.36 | -0.03 0.11 0.00 | 0.03 0.00 | -2.40 -2.39", "N5 | -0.04 1.68 -2.80 | -0.08 -0.03 -0.07 | 0.01 0.00 | -2.40 -2.39", "N6 | -1.45 3.67 -1.36 | 0.06 -0.05 -0.01 | 0.00 0.00 | -2.40 -2.38"]}, "curves_in_HSE06": {"columns": "x | Q in u½Å | the cell's energy in eV above its own minimum, of O_N–P_Si(-1) | of O_N–P_Si(-2). Brackets mark a point that the curve leaves out, as one charge's electrons are changing their state there or before it, and a dash one that wasn't obtained.", "points": ["-1.48 | -3.16 | 2.560 | –", "-1.09 | -2.32 | 1.399 | (3.822)", "-0.72 | -1.54 | 0.610 | 2.787", "-0.36 | -0.76 | 0.146 | 1.857", "0.00 | 0.00 | 0.000 | 1.096", "0.25 | 0.53 | 0.068 | 0.661", "0.50 | 1.07 | 0.273 | 0.318", "0.75 | 1.60 | 0.619 | 0.087", "1.00 | 2.13 | 1.122 | 0.000", "1.33 | 2.83 | 2.050 | 0.181", "1.58 | 3.37 | 3.043 | 0.634", "1.83 | 3.91 | 4.306 | 1.435", "2.08 | 4.44 | (5.867) | 2.639"]}, "host_crystal": {"primitive_cell_Å": ["0.0000 0.0000 -2.9061", "3.8027 -6.5865 0.0000", "-7.6055 0.0000 0.0000"], "supercell_matrix": [[0, 2, 1], [0, 1, -1], [-4, -1, 0]], "nearest_image_Å": 13.2, "means_over_directions_in_r²SCAN": {"optical_permittivity": 4.02, "static_permittivity": 7.75, "mean_longitudinal_optical_phonon_meV": 130}, "masses_of_one_band_and_valley_in_HSE06": {"electron": {"density_of_states": 0.71, "harmonic_mean": 0.47}, "hole": {"density_of_states": 1.0, "harmonic_mean": 0.96}}}, "notes_on_the_results": {"notes_with_values_in_HSE06_unless_they_name_another_method": ["In O_N–P_Si(-1), P has left its site.", "O_N–P_Si(-1) is never the lowest charge (a negative U), by at least 0.28 eV: 0 and -2 are equal at 4.52 eV from the valence band's edge.", "In O_N–P_Si(-2), P has left its site."]}, "run_times": ["HSE06 relaxation and search for lower electronic states in our DFT code, 3 runs (168 atoms): 20 to 36 s each on one H100.", "HSE06 in our DFT code: both charges' relaxations, the points of both curves, and the searches for lower electronic states (168 atoms): 141 s on one H100.", "HSE06 relaxation of the perfect supercell, and band edges in the primitive cell, in our DFT code (168 atoms): 12 s on one H200.", "HSE06 electron–phonon couplings with the band edges in our DFT code (168 atoms): 135 s on one H100.", "DD-r²SCAN in our DFT code: both charges' relaxations, the points of both curves, and the searches for lower electronic states (168 atoms): 208 s on one H100.", "DD-r²SCAN relaxation of the perfect supercell, and band edges in the primitive cell, in our DFT code (168 atoms): 16 s on one H200.", "HISS in our DFT code: both charges' relaxations, the points of both curves, and the searches for lower electronic states (168 atoms): 212 s on one H100.", "HISS relaxation of the perfect supercell, and band edges in the primitive cell, in our DFT code (168 atoms): 27 s on one H200.", "r²SCAN in our DFT code: both charges' relaxations, the points of both curves, and the searches for lower electronic states (168 atoms): 553 s on 32 vCPUs (Intel Xeon 6975P-C).", "r²SCAN relaxation of the perfect supercell, and band edges in the primitive cell, in our DFT code (168 atoms): 9 s on 32 vCPUs (AMD EPYC)."]}